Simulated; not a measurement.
{"formula": "ScTaO4", "space_group": "P2_1/c", "property": "infrared spectrum", "method": {"name": "r²SCAN, from the harmonic vibrations at Γ and the Born charges", "program": "dft", "known_error": "In our tests of r²SCAN on 200 measured infrared and Raman lines of 41 crystals, half of the frequencies were within 1.6% and nine in ten within 7%, soft ones worst, but no intensity was compared with a measurement."}, "notes": ["By symmetry, the optical modes are 6Ag + 6Bg, seen in Raman spectra alone; and 11Au + 10Bu, seen in infrared spectra alone.", "Only a few kinds of bond are examined in naming a mode's motion, so it may also stretch others.", "The lines are at their harmonic, transverse frequencies. Stability away from Γ wasn't calculated. Intensities are areas, averaged over directions and for a mole of the formula as it's written. A relative one has the largest as 100, and is null where symmetry forbids the line. Brackets give the direction of the field that is absorbed. Only the main shares of the kinetic energy are given.", "The values leave out spin–orbit coupling.", "The remaining notes are on the crystal's structure and ground state.", "In a wide-gap oxide of Ti, V, Nb, Ta, Mo or W, the gap in r²SCAN is typically 0 to 15% below the measured edge of absorption, by our tests."], "values": {"infrared_active_lines": 21, "strongest_line_cm-1": 286, "its_intensity_km_per_mol": 1678, "total_intensity_km_per_mol": 9534, "highest_polar_longitudinal_frequency_cm-1": 785, "lines": [{"frequency_cm-1": 74, "symmetry": "Au (∥ b)", "relative_intensity": 13, "raman_active": false, "kinetic_energy": "Ta 72%"}, {"frequency_cm-1": 78, "symmetry": "Bu (⊥ b)", "relative_intensity": 35, "raman_active": false, "kinetic_energy": "Ta 37%, O 32%, Sc 31%"}, {"frequency_cm-1": 112, "symmetry": "Au (∥ b)", "relative_intensity": 4, "raman_active": false, "kinetic_energy": "Ta 46%, Sc 38%, O 16%"}, {"frequency_cm-1": 126, "symmetry": "Bu (⊥ b)", "relative_intensity": 6, "raman_active": false, "kinetic_energy": "Ta 60%, Sc 31%"}, {"frequency_cm-1": 131, "symmetry": "Ag", "relative_intensity": null, "raman_active": true, "kinetic_energy": "O 100%"}, {"frequency_cm-1": 160, "symmetry": "Au (∥ b)", "relative_intensity": 10, "raman_active": false, "kinetic_energy": "Ta 52%, Sc 34%"}, {"frequency_cm-1": 214, "symmetry": "Bu (⊥ b)", "relative_intensity": 65, "raman_active": false, "kinetic_energy": "O 70%, Sc 25%"}, {"frequency_cm-1": 227, "symmetry": "Au (∥ b)", "relative_intensity": 37, "raman_active": false, "kinetic_energy": "O 61%, Sc 37%"}, {"frequency_cm-1": 236, "symmetry": "Au (∥ b)", "relative_intensity": 35, "raman_active": false, "kinetic_energy": "O 80%, Sc 18%"}, {"frequency_cm-1": 239, "symmetry": "Bu (⊥ b)", "relative_intensity": 11, "raman_active": false, "kinetic_energy": "O 82%, Sc 17%"}, {"frequency_cm-1": 286, "symmetry": "Bu (⊥ b)", "relative_intensity": 100, "raman_active": false, "kinetic_energy": "O 39%, Sc 33%, Ta 28%"}, {"frequency_cm-1": 296, "symmetry": "Au (∥ b)", "relative_intensity": 6, "raman_active": false, "kinetic_energy": "Sc 59%, Ta 30%"}, {"frequency_cm-1": 300, "symmetry": "Bg", "relative_intensity": null, "raman_active": true, "kinetic_energy": "O 100%"}, {"frequency_cm-1": 303, "symmetry": "Bu (⊥ b)", "relative_intensity": 68, "raman_active": false, "kinetic_energy": "Sc 63%, O 28%"}, {"frequency_cm-1": 304, "symmetry": "Ag", "relative_intensity": null, "raman_active": true, "kinetic_energy": "O 100%"}, {"frequency_cm-1": 362, "symmetry": "Au (∥ b)", "relative_intensity": 0, "raman_active": false, "kinetic_energy": "Sc 60%, O 23%, Ta 17%"}, {"frequency_cm-1": 365, "symmetry": "Bu (⊥ b)", "relative_intensity": 13, "raman_active": false, "kinetic_energy": "O 53%, Sc 35%"}, {"frequency_cm-1": 405, "symmetry": "Au (∥ b)", "relative_intensity": 2, "raman_active": false, "kinetic_energy": "O 96%"}, {"frequency_cm-1": 415, "symmetry": "Bg", "relative_intensity": null, "raman_active": true, "kinetic_energy": "O 100%"}, {"frequency_cm-1": 424, "symmetry": "Ag", "relative_intensity": null, "raman_active": true, "kinetic_energy": "O 100%"}, {"frequency_cm-1": 425, "symmetry": "Au (∥ b)", "relative_intensity": 25, "raman_active": false, "kinetic_energy": "O 86%"}, {"frequency_cm-1": 435, "symmetry": "Bg", "relative_intensity": null, "raman_active": true, "kinetic_energy": "O 100%"}, {"frequency_cm-1": 437, "symmetry": "Bu (⊥ b)", "relative_intensity": 3, "raman_active": false, "kinetic_energy": "O 54%, Sc 28%, Ta 18%"}, {"frequency_cm-1": 498, "symmetry": "Bu (⊥ b)", "relative_intensity": 69, "raman_active": false, "kinetic_energy": "O 90%", "motion": "stretches Ta–O"}, {"frequency_cm-1": 511, "symmetry": "Ag", "relative_intensity": null, "raman_active": true, "kinetic_energy": "O 100%"}, {"frequency_cm-1": 515, "symmetry": "Au (∥ b)", "relative_intensity": 47, "raman_active": false, "kinetic_energy": "O 79%", "motion": "stretches Ta–O"}, {"frequency_cm-1": 560, "symmetry": "Bg", "relative_intensity": null, "raman_active": true, "kinetic_energy": "O 100%", "motion": "stretches Ta–O"}, {"frequency_cm-1": 577, "symmetry": "Bu (⊥ b)", "relative_intensity": 16, "raman_active": false, "kinetic_energy": "O 99%", "motion": "stretches Ta–O"}, {"frequency_cm-1": 577, "symmetry": "Au (∥ b)", "relative_intensity": 3, "raman_active": false, "kinetic_energy": "O 99%", "motion": "stretches Ta–O"}, {"frequency_cm-1": 631, "symmetry": "Ag", "relative_intensity": null, "raman_active": true, "kinetic_energy": "O 100%", "motion": "stretches Ta–O"}, {"frequency_cm-1": 643, "symmetry": "Bg", "relative_intensity": null, "raman_active": true, "kinetic_energy": "O 100%", "motion": "stretches Ta–O"}, {"frequency_cm-1": 739, "symmetry": "Ag", "relative_intensity": null, "raman_active": true, "kinetic_energy": "O 100%", "motion": "stretches Ta–O"}, {"frequency_cm-1": 865, "symmetry": "Bg", "relative_intensity": null, "raman_active": true, "kinetic_energy": "O 100%", "motion": "stretches Ta–O"}]}, "structure": {"cell": {"a": 5.706, "b": 4.775, "c": 5.677, "beta": 112.93}, "sites": [["Sc", "2a", 0, 0, 0], ["Ta", "2d", 0.5, 0, 0.5], ["O", "4e", 0.1681, 0.1828, 0.3642], ["O", "4e", 0.3626, 0.707, 0.6682]], "relaxed_in": "r²SCAN", "starting_structure": "a calculated one from the Alexandria database"}, "ground_state": {"method": "r²SCAN", "program": "dft", "energy_above_hull_meV_per_atom": 27, "magnetic_order": "none"}, "notes_on_the_results": {"notes": ["The Born charges, as means over directions and each element's atoms, are 4.30 for Sc, 7.19 for Ta and −2.87 for O. A line's dipole needn't follow from the mean Born charges, since their principal values run from 3.07 to 5.31 for Sc and from −5.01 to −1.33 for O.", "The remaining notes are on the crystal's structure and ground state.", "The crystal lies 27 meV per atom above another structure of this formula, one from the Materials Project in space group P2/c."]}, "run_times": {"this_property": ["r²SCAN DFPT Γ-point phonons, permittivity and Born charges with their ground state (12 atoms, 64 k-points, further k-points of its own for the field's response): 24 s on 16 vCPUs (AMD EPYC).", "r²SCAN DFPT Γ-point phonons with their ground state (12 atoms, 240 k-points): 42 s on 16 vCPUs (AMD EPYC).", "Together these used 18 vCPU-minutes."]}}